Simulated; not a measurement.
{"material": "amorphous SiO₂/largely crystalline HfO₂ with an oxide layer of 75% Yb and 25% Mg", "family": "dipole layers between amorphous silica and largely crystalline hafnia", "design": {"dopant": "Mg", "codopant": "Yb", "share": 75}, "added_cations_1e14_per_cm2": {"Mg": 1.81, "Yb": 5.44}, "method": "Learned potentials made this structure. NEP89 quenched the two films, and PET-MAD relaxed them, and then, with every mass set to 25 u, melted the middle of the stack at 5000 K, held it at 3200 K for 4.5 ps, cooled it to 1400 K in 9 ps and then to 100 K, and relaxed it. r²SCAN in VASP at 420 eV (PAW, Γ point, dipole correction) then relaxed it for up to 12 steps, towards 0.12 eV/Å. Atoms tagged 0 stayed where the potentials put them, and those tagged 2 moved as one body. A threshold shift is the vacuum step of a blank, which is the same stack with a layer of HfO₂, less this stack's. The learned potential is poor for open 4f shells, so it melted Lu in place of Yb, and only the DFT relaxation tells the two apart. There Yb is trivalent, with its 4f electrons held in the core, so their levels are left out of the gap. Our DFT code has no PAW file of Eu, Gd or Yb with 4f in the core, so VASP calculated these cells. The undoped ones are our DFT code's.", "check_against_measurements": "This method missed its check: for six elements, differences between mean shifts were 0.32 V off, where 0.25 was allowed and predicting no change gives 0.44. That supports a large change's direction, and not its size. The other quantities are unchecked. No measured shift was compared for Yb.", "limits": "There is no silicon channel, gate metal or fixed charge, and the layer was put at the interface by hand. The potentials have no explicit long-range electrostatics. PET-MAD's energies favour large dipoles more than r²SCAN's do, so it probably exaggerates differences between layers. The slab's free faces can set its gap. The melt's height is fixed by an assumed volume for each oxide, which the added thickness mostly repeats.", "note": "This is one small glass. Its step scatters from glass to glass by 0.6 to 1.2 V, depending on the layer, so only the mean of many is a prediction. A state's shares are of its weight inside VASP's PAW spheres, and another division would give other shares.", "zero_of_the_shifts": "The blank only adds HfO₂ to HfO₂, which should shift nothing, yet its vacuum step lies 0.26 ± 0.05 V from that of the stack with no layer, for an unknown cause. So the zero of these shifts is unsure by about that much, and those from the blank were mostly more negative than the measured ones.", "threshold_shift_of_all_cells_V": {"mean": -0.277, "standard_error": 0.067, "cells": 126, "mean_from_the_stack_with_no_layer": -0.003}, "r2SCAN": {"vacuum_step_hafnia_less_silica_eV": -0.977, "slab_gap_eV": 4.247, "highest_filled_state_shares": {"O": 0.94, "Si": 0.0, "Hf": 0.06, "Yb": 0.0, "Mg": 0.0}, "lowest_empty_state_shares": {"O": 0.15, "Si": 0.0, "Hf": 0.84, "Yb": 0.01, "Mg": 0.0}, "threshold_shift_V": -0.951, "largest_force_left_eV_per_angstrom": 0.065, "dopants": {"Mg": {"effective_coordination_number": 3.95, "oxygen_bond_angstrom": 2.004, "share_of_its_oxygens_on_Si": 0.43, "share_of_its_oxygens_on_Hf": 0.43}, "Yb": {"effective_coordination_number": 5.53, "oxygen_bond_angstrom": 2.209, "share_of_its_oxygens_on_Si": 0.35, "share_of_its_oxygens_on_Hf": 0.65}}, "Si_O_Si_bridges": 44, "oxygens_on_one_Si": 9, "O_O_bonds": 0}, "structure_from_the_learned_potentials": {"cell_angstrom": [10.5, 10.5, 29.0], "elements": "O O O O Si O O Si Si Si O O Si O O O O Si Si O O O O O Si Si O Si O O O O O Si Si Si O Si Si Si Si O O O O O O Si O O O O O O O O O O Si Si Si O O Si O O Si O O O Si O O O O O Hf O O Hf O O O O Hf O O O O O O O Hf O Hf O Hf O O Hf O O Hf Hf Hf Hf O Hf Hf O O Hf O O Hf O O O O O O Hf Hf O Hf O O O O O Hf Hf Hf O O Hf O Hf O O Hf O O O O Yb O Mg Yb O O O O Yb Yb Mg O O Yb O Yb O O", "tags": "1011010000011000100100010110010101111111100011011001010111101110100100012111122221221221111122111222111211122112121221212111211212122222122112221111111111111111111", "positions_angstrom": [[1.673, 6.361, 10.684], [8.428, 9.501, 7.461], [0.982, 2.936, 9.786], [9.551, 5.882, 9.918], [6.46, 1.243, 5.984], [6.91, 9.013, 12.265], [7.334, 5.438, 5.701], [0.918, 10.482, 6.498], [5.293, 10.36, 8.229], [8.407, 6.592, 6.16], [3.147, 2.494, 6.067], [6.376, 2.39, 14.385], [7.841, 9.446, 11.002], [2.041, 4.934, 6.038], [6.105, 4.55, 7.951], [6.341, 0.931, 7.577], [5.254, 0.022, 9.823], [0.314, 2.493, 8.311], [7.405, 8.448, 8.156], [2.114, 9.657, 10.093], [0.814, 1.424, 7.221], [8.409, 8.034, 5.329], [5.873, 8.886, 7.768], [4.958, 5.215, 10.213], [0.693, 5.272, 6.905], [2.519, 10.016, 11.615], [3.518, 0.777, 11.468], [3.574, 0.929, 6.113], [9.287, 2.164, 8.704], [4.845, 2.637, 9.712], [3.861, 0.274, 7.588], [8.62, 8.241, 14.227], [2.281, 0.068, 5.6], [0.747, 9.472, 9.276], [1.996, 7.053, 12.118], [8.828, 5.5, 11.337], [5.241, 4.225, 12.616], [0.484, 6.57, 9.572], [9.172, 1.222, 10.04], [5.382, 2.7, 13.167], [7.293, 7.668, 13.196], [7.872, 6.982, 7.652], [10.147, 10.115, 5.55], [5.003, 0.852, 5.314], [3.038, 8.464, 12.073], [0.044, 8.101, 9.632], [0.218, 3.897, 7.57], [4.844, 1.333, 10.692], [1.476, 3.01, 12.4], [9.927, 5.966, 6.134], [1.153, 6.205, 8.133], [5.91, 6.682, 12.398], [7.592, 0.254, 5.324], [0.708, 7.588, 12.844], [3.555, 4.084, 8.078], [7.786, 0.468, 10.356], [2.905, 6.074, 13.044], [5.796, 1.729, 11.936], [0.318, 3.171, 11.295], [6.264, 4.364, 6.319], [5.895, 5.292, 11.556], [10.36, 0.217, 9.659], [7.376, 4.786, 11.086], [4.898, 4.13, 8.992], [9.31, 9.363, 11.608], [6.743, 2.852, 5.87], [3.355, 4.049, 6.452], [9.654, 2.017, 11.374], [0.94, 9.397, 7.702], [4.732, 4.597, 5.764], [8.635, 9.6, 5.852], [7.524, 8.45, 9.763], [4.626, 9.431, 21.87], [9.577, 0.528, 14.18], [7.519, 7.85, 16.781], [10.245, 0.681, 19.853], [7.38, 3.953, 18.605], [7.395, 0.685, 23.63], [2.097, 9.429, 21.664], [0.855, 2.431, 23.252], [7.395, 7.687, 23.642], [3.224, 7.554, 15.67], [7.395, 4.18, 23.636], [4.952, 4.185, 23.678], [0.276, 9.266, 19.398], [4.951, 7.679, 23.681], [4.63, 2.433, 21.865], [4.168, 2.706, 17.241], [8.783, 7.629, 20.014], [3.7, 4.25, 20.038], [2.209, 2.189, 18.854], [4.257, 10.155, 17.25], [6.1, 2.432, 23.259], [9.873, 9.431, 21.873], [2.183, 3.094, 16.934], [6.231, 7.814, 14.521], [4.276, 2.479, 19.292], [4.953, 0.684, 23.681], [7.346, 5.94, 21.681], [6.098, 9.431, 23.262], [0.932, 4.574, 19.9], [9.759, 9.041, 17.805], [10.214, 9.29, 13.333], [0.85, 5.932, 23.255], [0.476, 2.56, 19.672], [7.226, 7.256, 18.657], [9.735, 3.046, 14.76], [3.512, 7.682, 22.15], [6.094, 5.932, 23.262], [7.931, 3.318, 16.832], [8.807, 5.785, 18.021], [8.759, 7.683, 22.163], [6.205, 2.519, 19.096], [7.345, 9.433, 21.677], [2.543, 5.841, 19.465], [4.629, 5.934, 21.862], [10.207, 4.185, 23.683], [2.17, 1.321, 15.789], [2.148, 7.685, 23.628], [3.978, 0.623, 20.051], [9.875, 5.935, 21.869], [9.911, 5.88, 19.67], [3.933, 9.386, 19.118], [3.546, 7.574, 19.956], [3.515, 4.183, 22.147], [6.253, 5.581, 18.679], [0.209, 3.12, 17.683], [2.102, 2.434, 21.664], [0.89, 7.186, 19.404], [2.148, 4.179, 23.621], [9.517, 7.993, 16.107], [3.517, 0.682, 22.147], [8.763, 4.184, 22.162], [10.208, 0.683, 23.681], [9.878, 2.435, 21.869], [0.853, 9.429, 23.254], [8.917, 3.999, 19.987], [8.765, 0.683, 22.159], [2.148, 0.68, 23.618], [0.515, 9.049, 15.301], [5.837, 9.042, 16.27], [2.099, 5.938, 21.668], [10.206, 7.68, 23.686], [7.35, 2.438, 21.675], [2.012, 9.471, 18.399], [4.252, 7.775, 13.807], [1.863, 4.11, 15.196], [2.007, 6.041, 15.853], [8.147, 1.711, 15.256], [9.984, 4.475, 11.85], [8.426, 6.67, 12.393], [1.413, 10.438, 12.725], [5.719, 8.559, 18.435], [4.665, 1.327, 15.613], [2.42, 9.553, 16.137], [2.797, 4.108, 13.399], [6.682, 0.239, 16.066], [4.316, 9.774, 14.79], [0.808, 1.812, 14.094], [3.928, 2.488, 13.858], [9.731, 4.397, 16.289], [2.429, 5.156, 17.605], [0.045, 6.35, 15.956]]}, "structure_after_r2SCAN": {"cell_angstrom": [10.5, 10.5, 29.0], "elements": "O O O O Si O O Si Si Si O O Si O O O O Si Si O O O O O Si Si O Si O O O O O Si Si Si O Si Si Si Si O O O O O O Si O O O O O O O O O O Si Si Si O O Si O O Si O O O Si O O O O O Hf O O Hf O O O O Hf O O O O O O O Hf O Hf O Hf O O Hf O O Hf Hf Hf Hf O Hf Hf O O Hf O O Hf O O O O O O Hf Hf O Hf O O O O O Hf Hf Hf O O Hf O Hf O O Hf O O O O Yb O Mg Yb O O O O Yb Yb Mg O O Yb O Yb O O", "tags": "1011010000011000100100010110010101111111100011011001010111101110100100012111122221221221111122111222111211122112121221212111211212122222122112221111111111111111111", "positions_angstrom": [[1.846, 6.255, 10.614], [8.428, 9.501, 7.461], [1.046, 2.873, 9.758], [9.661, 5.862, 9.909], [6.46, 1.243, 5.984], [7.104, 8.909, 12.334], [7.334, 5.438, 5.701], [0.918, 10.482, 6.498], [5.293, 10.36, 8.229], [8.407, 6.592, 6.16], [3.147, 2.494, 6.067], [6.637, 2.163, 14.31], [7.98, 9.371, 11.031], [2.041, 4.934, 6.038], [6.105, 4.55, 7.951], [6.341, 0.931, 7.577], [5.333, 0.006, 9.813], [0.314, 2.493, 8.311], [7.405, 8.448, 8.156], [2.258, 9.664, 10.043], [0.814, 1.424, 7.221], [8.409, 8.034, 5.329], [5.873, 8.886, 7.768], [5.026, 5.155, 10.252], [0.693, 5.272, 6.905], [2.727, 9.892, 11.572], [3.699, 0.683, 11.52], [3.574, 0.929, 6.113], [9.287, 2.164, 8.704], [4.843, 2.618, 9.695], [3.861, 0.274, 7.588], [8.907, 8.093, 14.205], [2.281, 0.068, 5.6], [0.849, 9.47, 9.288], [2.213, 6.91, 12.053], [8.973, 5.387, 11.302], [5.516, 4.171, 12.677], [0.595, 6.548, 9.598], [9.234, 1.192, 10.039], [5.628, 2.62, 13.149], [7.563, 7.541, 13.201], [7.872, 6.982, 7.652], [10.147, 10.115, 5.55], [5.003, 0.852, 5.314], [3.245, 8.327, 11.992], [0.21, 8.088, 9.716], [0.218, 3.897, 7.57], [4.946, 1.32, 10.677], [1.65, 2.87, 12.353], [9.927, 5.966, 6.134], [1.153, 6.205, 8.133], [6.09, 6.625, 12.291], [7.592, 0.254, 5.324], [0.912, 7.44, 12.761], [3.555, 4.084, 8.078], [7.884, 0.395, 10.398], [3.119, 5.898, 12.946], [5.979, 1.732, 11.842], [0.45, 3.066, 11.298], [6.264, 4.364, 6.319], [6.058, 5.212, 11.523], [10.44, 0.206, 9.651], [7.521, 4.694, 11.01], [4.898, 4.13, 8.992], [9.456, 9.288, 11.636], [6.743, 2.852, 5.87], [3.355, 4.049, 6.452], [9.75, 1.953, 11.383], [0.94, 9.397, 7.702], [4.732, 4.597, 5.764], [8.635, 9.6, 5.852], [7.587, 8.425, 9.767], [5.337, 8.8, 21.758], [9.977, 0.309, 14.275], [8.006, 7.448, 16.684], [10.795, 0.078, 19.788], [7.919, 3.535, 18.555], [8.106, 0.053, 23.518], [2.808, 8.798, 21.552], [1.566, 1.8, 23.141], [8.105, 7.056, 23.53], [3.56, 7.192, 15.597], [8.105, 3.548, 23.524], [5.662, 3.554, 23.567], [0.798, 8.641, 19.369], [5.662, 7.048, 23.569], [5.341, 1.802, 21.753], [4.656, 2.206, 17.139], [9.464, 7.066, 19.943], [4.312, 3.645, 19.924], [2.726, 1.654, 18.737], [4.717, 9.646, 17.204], [6.811, 1.8, 23.147], [10.584, 8.799, 21.761], [2.673, 2.638, 16.887], [6.529, 7.489, 14.522], [4.819, 1.883, 19.148], [5.664, 0.052, 23.569], [8.057, 5.308, 21.569], [6.809, 8.8, 23.15], [1.538, 3.967, 19.8], [10.255, 8.454, 17.786], [10.467, 9.138, 13.299], [1.56, 5.3, 23.143], [0.975, 1.99, 19.532], [7.855, 6.838, 18.562], [10.009, 2.836, 14.562], [4.222, 7.05, 22.038], [6.805, 5.301, 23.15], [8.434, 2.934, 16.781], [9.36, 5.282, 17.973], [9.47, 7.052, 22.052], [6.738, 2.102, 19.016], [8.055, 8.802, 21.565], [3.157, 5.25, 19.406], [5.34, 5.302, 21.75], [10.918, 3.554, 23.572], [2.626, 0.937, 15.701], [2.859, 7.053, 23.516], [4.578, 0.037, 19.943], [10.586, 5.304, 21.757], [10.527, 5.289, 19.578], [4.463, 8.804, 19.039], [4.18, 6.961, 19.855], [4.226, 3.551, 22.035], [6.846, 5.202, 18.622], [0.7, 2.598, 17.57], [2.812, 1.803, 21.552], [1.507, 6.584, 19.339], [2.859, 3.547, 23.509], [9.968, 7.65, 15.984], [4.227, 0.05, 22.036], [9.473, 3.552, 22.05], [10.919, 0.052, 23.57], [10.588, 1.804, 21.758], [1.564, 8.798, 23.142], [9.536, 3.402, 19.868], [9.476, 0.051, 22.047], [2.859, 0.048, 23.506], [0.892, 8.772, 15.215], [6.318, 8.679, 16.247], [2.809, 5.307, 21.556], [10.916, 7.048, 23.574], [8.061, 1.806, 21.563], [2.515, 8.902, 18.363], [4.541, 7.542, 13.724], [2.084, 3.707, 15.193], [2.425, 5.66, 15.883], [8.456, 1.496, 15.15], [10.154, 4.397, 11.803], [8.609, 6.509, 12.409], [1.618, 10.293, 12.678], [6.304, 8.126, 18.385], [5.017, 0.934, 15.423], [2.807, 9.165, 16.124], [2.986, 3.936, 13.343], [7.043, -0.093, 15.902], [4.624, 9.444, 14.717], [1.178, 1.604, 14.076], [4.178, 2.358, 13.83], [10.268, 4.008, 16.194], [2.975, 4.662, 17.516], [0.484, 6.01, 15.884]]}, "run_times": ["melt and quench of 2 cells with the learned potential PET-MAD, 64 runs (163 atoms): 2,110 to 5,695 s each on 4 vCPUs (AMD EPYC, Intel Xeon).", "r²SCAN relaxation in VASP, 128 runs (163 atoms): 940 to 15,876 s each on 16 vCPUs (AMD EPYC, Intel Xeon).", "HSE06 single point in VASP, 4 runs (163 atoms): 1,570 to 2,206 s each on 16 vCPUs (AMD EPYC)."]}